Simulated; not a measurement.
{"formula": "Ir2TiGe", "space_group": "I4/mmm", "property": "optical response and colour of a metal", "method": {"name": "r²SCAN", "program": "dft", "known_error": "In our tests on 21 metals, its reflectance near 633 nm missed the measured one by 4 percentage points in the median, but by 19 to 28 in copper, TiN and AuAl₂, and in an earlier test by 38 in VN."}, "notes": ["The spectrum is that of independent particles, without local fields or spin–orbit coupling. The free electrons' damping isn't calculated, but taken as 0.1 eV. The transitions between bands are smeared by 0.1 eV, and their lifetimes, which would smooth peaks and dips, are left out.", "A reflectance is a flat surface's at normal incidence, and the colour is that of its mirror reflection in daylight. They and ε are means over polarisations. The film is free-standing and has that mean ε, and the sunlight is AM1.5G. The sphere is far smaller than the wavelength, and a value for a range is a mean over photon energy. The dip is the lowest clear local minimum from 390 to 750 nm, and its place is only rough.", "The lowest plasmon is taken as the first energy at which ε₁ rises through zero with an ε₂ under 2, or under 5 if that zero is sharp. The strongest peak of energy loss can lie far higher. Over 8 eV ε₁ often grazes zero, so the plasmon can be many eV wide, and another zero could have counted. Its energy hasn't been tested against measurement."], "structure": {"cell": {"a": 3.975, "c": 7.283}, "sites": [["Ir", "4d", 0, 0.5, 0.25], ["Ti", "2a", 0, 0, 0], ["Ge", "2b", 0, 0, 0.5]], "relaxed_in": "r²SCAN", "starting_structure": "a calculated one from the Alexandria database"}, "values": {"unscreened_plasma_energy_of_free_electrons_eV": 3.18, "least_unscreened_plasma_energy_over_polarisations_eV": 2.21, "polarisation_of_plasmon_and_onset": "along c", "lowest_plasmon_eV": 15.78, "interband_onset_eV": null, "reflectance_percent": {"450 nm": 54, "550 nm": 51, "633 nm": 51, "650 nm": 51}, "permittivity_at_633_nm": {"ε1": 16, "ε2": 19}, "dip_in_reflectance": {"wavelength_nm": 630, "reflectance_percent": 51}, "interband_ε2": {"0.5 eV": 32, "0.75 eV": 31, "1 eV": 32, "1.25 eV": 29, "1.5 eV": 21, "2 eV": 19, "3 eV": 30, "5 eV": 10}, "colour_CIELAB": {"L*": 77, "a*": 1, "b*": -2, "C*": 3}, "sunlight_absorbed_by_an_opaque_piece_percent": 46, "daylight_through_a_10_nm_film_percent": 19, "width_of_hyperbolic_range_eV": 0.0, "absorption_of_a_small_sphere_in_water_um2_per_um3": {"400 to 700 nm": 7.0, "700 to 1350 nm": 2.9}, "mean_interband_ε2_from_800_to_2500_nm": 30}, "ground_state": {"method": "r²SCAN", "program": "dft", "energy_above_hull_meV_per_atom": 50, "magnetic_order": "none"}, "notes_on_the_results": {"notes": ["The free electrons' plasma energy is 3.18 eV (2.2 across c and 4.5 along c). The plasmon is given for light polarised along c, where the crystal conducts best. That polarisation's ε₁ first rises through zero at 0.78 eV, but with an ε₂ of 58 that is too damped to count as a plasmon. The lowest zero that is sharp, or has little loss, is the plasmon at 15.78 eV.", "Up to 8 eV, the mean ε₂ of the transitions between bands has local peaks of 35 at 0.6 eV and 33 at 3.3 eV. For light polarised along c, the ε₂ of the transitions between bands is already over 1 at 0.3 eV, the lowest energy that is looked at, so no onset is given. A clear window, in which it stays under 1 just above the plasmon, is looked for only where the plasmon lies under 5 eV.", "The absorption of a small sphere of it in water has no strong, clear peak between 0.5 and 5 eV, but rises to 52 μm² per μm³ by 5 eV. The sphere's plasmon needs ε₁ near −3.5 and a small ε₂.", "From 1.11 eV to 1.93 eV, ε₁ is negative for one polarisation and positive for another, and that is the widest of several such stretches. But to count as hyperbolic it has to be larger in size than ε₂ in both, and no such range is 0.05 eV wide. Within that stretch it comes nearest at 1.36 eV, where ε is 22 + 16i across c and −16 + 40i along c."]}, "run_times": {"this_property": ["r²SCAN single point with independent-particle optics (4 atoms, 1,024 k-points, 65 bands, k·p interpolation between the k-points): 46 s on 4 vCPUs (AMD EPYC)."]}}